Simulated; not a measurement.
{"formula": "Y2Ru2O7", "space_group": "Fd-3m", "property": "a calculation that gave no result", "of": {"calculation": "the electrons' response", "settings": {"functional": "hse06"}}, "method": {"name": "the electrons' response in HSE06, for the crystal as relaxed in r²SCAN", "program": "dft"}, "notes": ["The remaining notes are on the crystal's structure and ground state.", "r²SCAN can choose the wrong magnetic order, or give one to a crystal that really has none."], "caution": "The crystal's structure or ground state is in some doubt; see the notes after the results.", "structure": {"origin_choice": 2, "cell": {"a": 10.149}, "sites": [["Y", "16c", 0, 0, 0], ["Ru", "16d", 0.5, 0.5, 0.5], ["O", "8a", 0.125, 0.125, 0.125], ["O", "48f", 0.4138, 0.125, 0.125]], "relaxed_in": "r²SCAN", "starting_structure": "a calculated one from the Materials Project"}, "ground_state": {"method": "r²SCAN", "program": "dft", "energy_above_hull_meV_per_atom": 0, "magnetic_order": "antiferromagnetic", "kind_of_order_is_decided_in_this_method": false}, "notes_on_the_results": {"notes": ["It was stopped before it finished.", "The remaining notes are on the crystal's structure and ground state.", "The magnetic order is undecided, since the states that were compared may fill their orbitals differently.", "In its magnetic order, a distortion shifts atoms by up to 0.02 Å, which is averaged out in the structure that is given.", "Without a U, the gap in r²SCAN of a compound with moments on an open d shell can be several times too narrow.", "The ground state leaves out spin–orbit coupling, which is strong on Ru, and can change or remove the moments, and with them the order and any gap."]}, "run_times": {"this_calculation": ["HSE06 single point (44 atoms, 3×3×3 k-mesh, spin-polarised): 8.9 min on 16 vCPUs (AMD EPYC).", "HSE06 DFPT permittivity and Born charges with their ground state, unfinished (44 atoms, 3×3×3 k-mesh, spin-polarised): 5.3 h on 32 vCPUs (AMD EPYC).", "Together these used 171 vCPU-hours."]}}